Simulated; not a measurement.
{"formula": "CoCrN2", "space_group": "R3m", "property": "Bader charges", "method": {"name": "r²SCAN, with Bader's analysis of the density", "program": "our DFT code", "known_error": "In our tests on over 100 crystals, our DFT code's and VASP's mean charges of an element differed by 0.01 e in the median, and by about 0.3 e at most, in perchlorates, where our DFT code's match a calculation with all the electrons."}, "notes": ["Sites are numbered by element in the order of the structure's list, and are given only where an element's atoms differ by 0.05 e or more.", "A Bader charge is not an oxidation state: in a salt it's usually smaller, and in an alloy it also counts how the atoms share the space.", "Our own script averages the atoms' charges, and gives any maximum of the density on a bond between two like atoms of a non-metal or metalloid to those atoms.", "Electrons between the atoms, as in an electride, count as an atom's unless the density has a maximum there.", "The remaining notes are on the crystal's structure and ground state.", "r²SCAN can give a metal moments that are too large, or that the real one lacks, and can choose the wrong order.", "r²SCAN puts the magnetic metals Cr, Fe and Co too low in energy beside many of their compounds, so this crystal's energy above the hull may be too high."], "values": {"mean_charges_e": {"Co": 1.09, "Cr": 1.58, "N": -1.33}, "charges_of_unlike_sites_e": {"N1": -1.27, "N2": -1.4}, "mean_basin_volumes_Å3": {"Co": 9.6, "Cr": 8.7, "N": 11.4}}, "structure": {"cell": {"a": 3.104, "c": 14.787}, "sites": [["Co", "3a", 0, 0, 0], ["Cr", "3a", 0, 0, 0.4937], ["N", "3a", 0, 0, 0.3704], ["N", "3a", 0, 0, 0.8686]], "relaxed_in": "r²SCAN", "starting_structure": "a calculated one from the Alexandria database"}, "ground_state": {"method": "r²SCAN", "program": "our DFT code", "energy_above_hull_meV_per_atom": 125, "magnetic_order": "ferrimagnetic"}, "notes_on_the_results": {"notes": ["The remaining notes are on the crystal's structure and ground state.", "Another structure of this formula, one from our own calculations in space group P-4m2, lies 39 meV per atom below the crystal."]}, "run_times": {"this_property": ["Our DFT code, r²SCAN single point with Bader charges (4 atoms, 6,912 k-points, spin-polarised): 35 s on 16 vCPUs (AMD EPYC)."]}}